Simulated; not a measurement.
{"series": "Selective deposition: each precursor, with no inhibitor, on two surfaces. The first is bare Cu(111), and the second is β-Si₃N₄(0001) with 6.0 Si–H and 6.0 NH per nm²", "what_changes": "the precursor", "about": "These values are gathered from the members' own records, and the series may have further members that aren't given here. A pair of members is compared in the methods that have both. The methods disagree on it if two put it in opposite orders, each by more than any stated margin, and it's otherwise too close to tell if one is within that margin. Signs are counted likewise. A percentage is null where the mean size is within the margin. Agreement between methods doesn't show that they're right.", "quantities": [{"quantity": "the precursor's binding energy on the first clean surface less that on the second, in eV, which is negative where the first binds it more strongly", "methods_and_checks": ["Plane-wave PAW DFT, on periodic slabs. Learned potentials quenched any glass and proposed the poses and paths, and r²SCAN+rVV10 refined the lowest, so it gives the structures, bond lengths and charges. The other functionals' energies are single points on those structures, with hybrids only where the slab has a gap. A lower pose or path may exist, and only a few sorts of first reaction were searched. This method's transition states missed our check against measurements: r²SCAN+rVV10 put 18 of 19, mostly of small molecules on silicon and metals, lower against the gas than experiments do, and was off by 0.38 eV on average (76% of their mean size, or 3.7 decades in a rate at 250 °C), and rev-vdW-DF2 by 0.30 eV (59%). A second check judged r²SCAN+rVV10's mean errors by pass marks that we fixed beforehand. Its measurements are mostly of small molecules, and its desorptions mostly of weakly bound ones, near 200 K. The 55 free-energy barriers to desorption from metals were 22% off, mostly too high, which passes, but is no better than guessing one value for all (rev-vdW-DF2 was 30% off, mostly too low, and misses). Without Au and Ag r²SCAN+rVV10's error is 32%, which would miss. The 31 on bare oxides and graphite were 18% off, which passes (rev-vdW-DF2 was 29% off, and misses). The 20 prefactors of desorption were 1.5 decades off, mostly too high, which only just passes, but is no better than guessing one value for all. The 16 free-energy barriers to a first reaction on metals were 26% off, mostly too low, which misses (rev-vdW-DF2 was 26% off, mostly too low, and misses). The 14 free-energy barriers to a layer's decomposition on metals were 51% off, mostly too high, which misses, and is no better than guessing one value for all (rev-vdW-DF2 was 50% off, and misses). The worst was four times too high, in a perfect layer that left its fragments no free site, and 3 more layers gave no value. The 10 chances that a precursor reacts at a collision were 4.2 decades off, too high in 8, which misses, and is no better than guessing one value for all (rev-vdW-DF2 was 4.0 decades off, too high in 8, and misses). About half of those references are our estimates from the dose that saturates a face, whereas the calculation is for its best site. The 12 chances that H₂ or CH₄ reacts at a collision with a metal were 1.6 decades off, too high in 12, which passes (rev-vdW-DF2 was 1.0 decades off, too high in 10, and passes). The 43 full layers' densities were 27% off, which misses. On metals the outcome was right for 42 of 43 molecules that react on heating, and 18 of 27 that leave whole, which misses. Another 5 of its slowest cases hadn't ended. No rate was checked for a precursor of Mo, Ru or Hf, on a native oxide, or for any precursor on a layer. These are calculated steps on ideal slabs, and no forecast of whether or where a film grows, even where the methods agree. A rule that we built on such steps called 22 of 50 published cases of selective deposition rightly (44%), where always saying “no selectivity” gets 25."], "members": [{"member": "HfCl₄ [hafnium tetrachloride]", "r²SCAN+rVV10": -0.58, "rev-vdW-DF2": -0.16, "optB88-vdW": -0.05}, {"member": "HfCp(NMe₂)₃ [(cyclopentadienyl)tris(dimethylamido)hafnium]", "note": "Its binding on Cu(111) has these doubts. The bound molecule comes within 2.3 Å of its periodic image, so its energy includes that contact.", "r²SCAN+rVV10": -0.59, "rev-vdW-DF2": -0.13, "optB88-vdW": -0.08}], "agreement": {"margin": 0.05, "all methods": {"on_each_member's_sign": {"agree": 1, "disagree": 0, "too_close_to_tell": 1}, "on_each_pair's_order": {"agree": 0, "disagree": 0, "too_close_to_tell": 1}}, "rev-vdW-DF2 against r²SCAN+rVV10": {"on_each_member's_sign": {"agree": 2, "disagree": 0}, "on_each_pair's_order": {"agree": 0, "disagree": 0, "too_close_to_tell": 1}, "mean_difference": 0.44, "mean_absolute_difference_as_percent_of_the_mean_size": 75.2, "mean_absolute_difference_in_changes_between_members_as_percent_of_their_mean_size": null}, "optB88-vdW against r²SCAN+rVV10": {"on_each_member's_sign": {"agree": 1, "disagree": 0, "too_close_to_tell": 1}, "on_each_pair's_order": {"agree": 0, "disagree": 0, "too_close_to_tell": 1}, "mean_difference": 0.52, "mean_absolute_difference_as_percent_of_the_mean_size": 88.9, "mean_absolute_difference_in_changes_between_members_as_percent_of_their_mean_size": null}}}]}